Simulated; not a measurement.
{"step": "NH3* → NH2* + H*", "covered_by": "O*, 12 in the cell, or 8.9 a nm²", "face": "Ru(10-15)", "about": "Part of a network of reactions for the thermal atomic layer deposition of Ru on itself. The slab was cut from the crystal at rev-vdW-DF2's lattice (a = 2.711, c = 4.276 Å), and is 7.2 Å thick, with its lowest 50% of atoms held. It has narrow (0001) terraces, between steps of both close-packed sorts. In rev-vdW-DF2's tests of this slab with Cl, CO and an adatom, a finer k-mesh than the energies' moved an energy of adsorption by up to 0.01 eV (0.6%), a wider cell (where the site was the same) by 0.01 eV (0.6%), and more held layers by 0.13 eV (7.0%), where the percentages are of those energies' mean size.", "method": "Plane-wave PAW DFT in our DFT code. rev-vdW-DF2 made the structures and vibrations, from starts that learned potentials proposed, and r²SCAN+rVV10, optB88-vdW and RPBE are single points on those structures. optB88-vdW is close kin to rev-vdW-DF2, so their agreement shows little. RPBE has no dispersion, so it binds large fragments too weakly, to the slab and to each other. A star marks what is adsorbed. Energies are electronic, with no zero-point energy unless they say so. PET-MAD ran with D3 dispersion. The slab is Ru80, with its lowest 40 atoms held, in a cell of 1.35 nm² by 22.5 Å, with a dipole correction. Its k-mesh is 2×2 shifted for structures and 3×3 for energies, which are extrapolated from a Gaussian smearing of 0.2 eV. Each energy had a search for lower electronic states. rev-vdW-DF2's also tested for a magnet, and the other methods have spin only where it found one. In a bond or a structure the slab's atoms are marked (s) and the layer's (l), and z is from the slab's highest atom under the layer alone. Atoms count as bonded within 1.22 times the sum of their covalent radii plus 0.1 Å, and hollows of different stacking aren't told apart. Wavenumbers are with the slab held still, so by the reduced mass the stretch of a bond to one of its atoms is too low, by up to about half where that atom is much the lighter. The layer is held still too, so the stretch of a heavy atom's bond to one of its light atoms can be several times too low. The layer's copies are spectators, and whatever the equation names is added to them. Every structure has that same count, which stay whole on the slab but are arranged anew, and its energy is taken against the layer alone, as its own search arranged it, which needn't be the lowest way. What is added can squeeze the spectators into the rest of a small cell, which can cost more than on a wide face at this coverage. Only a metal atom that is added, bare or in a complex, may bond to spectators, and not if one of its ligands is their like. Any other bond to one counts as another species, and so as another step. Whether such a layer would form, or last at a process's temperature, isn't tested here. Each reactant and product is at its lowest found, in a cell of its own with the whole layer.", "the_layer_alone_in_rev-vdW-DF2": {"copies_by_their_bonds": {"O to 3 Ru": 8, "O to 2 Ru": 4}}, "search": "The learned potential PET-MAD began 18 scans and 40 guesses with the bonds half made, tried tops in 112 further arrangements of the spectators, and refined the lowest. DFT tried 3 of its lowest paths, and a lower one may exist. Moves between sites, of the spectators too, are taken to be faster than the step.", "known_errors": ["Against 15 barriers of small molecules on Ru, Rh, Ir and NiAl, derived from measurements (three are those of functionals that match molecular beams, one of them RPBE), the mean absolute error was 0.41 eV (46% of the mean size) in rev-vdW-DF2, 0.50 (55%) in r²SCAN+rVV10, 0.35 (39%) in optB88-vdW and 0.16 (18%) in RPBE. On average rev-vdW-DF2 put the 7 from the gas 0.56 eV (77%) too low, the 5 splittings on the surface 0.29 eV (31%) too low and the 3 recombinations 0.28 eV (22%) too high. In rev-vdW-DF2, 29 differences between them of over 0.2 eV (0.87 on average) were 58% off, and 86% had the right sign. So rev-vdW-DF2 missed our pass mark (0.2 eV and 25%, with differences under 50% off and 85% right in sign). RPBE met it. Trends between faces are barely tested. No measured case had a halogen, a precursor or a large ligand, or was on Mo or a silicide.", "That check is of clean faces. Among spectators only two values were checked, water's binding among O on Ru and CO's barrier to burning among O on Rh (with 0.44 of a layer, against the measured 0.5), and the mean absolute error was 0.18 eV (20% of the mean size) in rev-vdW-DF2, 0.33 (37%) in r²SCAN+rVV10, 0.18 (21%) in optB88-vdW and 0.27 (30%) in RPBE. These are too few for a pass.", "A lower arrangement may exist. A fragment that is no step's reactant has seldom had such a start.", "Of 161 random states and tops on covered faces, a search twice as long from another seed found one lower by over 0.1 eV for 29 (18%), by 1.12 eV at most, and only a higher one for 25. It found one for 1 of the 2 that had none.", "In 14 random cases with no spin in the narrower cells, VASP's r²SCAN+rVV10 gave the saddles' heights over their two ends within 0.008 eV of this program's on average (1.0% of their mean size), and 0.04 eV at worst."], "outcome": "The top is a saddle that was converged on DFT's forces, with a negative curvature along its mode. DFT relaxations from its two sides gave the structures before and after it. Those could stop at 0.05 eV/Å, so either may be a shelf and no true minimum.", "top_above_the_reactants_eV": {"covered": {"rev-vdW-DF2": 1.72, "r²SCAN+rVV10": 2.0, "optB88-vdW": 1.72, "RPBE": 1.53, "range": "0.47 eV, 27% of their mean size (0.28 eV without RPBE)"}, "clean": {"rev-vdW-DF2": 0.84, "r²SCAN+rVV10": 0.86, "optB88-vdW": 0.89, "RPBE": 0.94}}, "top_above_the_free_molecule_eV": {"covered": {"rev-vdW-DF2": 0.13, "r²SCAN+rVV10": 0.32, "optB88-vdW": 0.07, "RPBE": 0.56, "range": "0.49 eV, 181% of their mean size (0.25 eV without RPBE)", "signs": "agree"}, "clean": {"rev-vdW-DF2": -0.5, "r²SCAN+rVV10": -0.62, "optB88-vdW": -0.45, "RPBE": 0.09}}, "top_above_the_products_eV": {"covered": {"rev-vdW-DF2": 1.07, "r²SCAN+rVV10": 1.15, "optB88-vdW": 1.06, "RPBE": 1.08, "range": "0.09 eV, 8% of their mean size (0.09 eV without RPBE)"}, "clean": {"rev-vdW-DF2": 1.42, "r²SCAN+rVV10": 1.5, "optB88-vdW": 1.45, "RPBE": 1.45}}, "reaction_energy_eV": {"covered": {"rev-vdW-DF2": 0.65, "r²SCAN+rVV10": 0.84, "optB88-vdW": 0.66, "RPBE": 0.45, "range": "0.39 eV, 60% of their mean size (0.19 eV without RPBE)", "signs": "agree"}, "clean": {"rev-vdW-DF2": -0.58, "r²SCAN+rVV10": -0.64, "optB88-vdW": -0.56, "RPBE": -0.51}}, "rise_of_the_top_from_the_clean_face_eV": {"rev-vdW-DF2": 0.63, "r²SCAN+rVV10": 0.94, "optB88-vdW": 0.52, "RPBE": 0.47, "range": "0.47 eV, 73% of their mean size (0.42 eV without RPBE)", "signs": "agree"}, "rates": {"about": "By transition-state theory, at kT/h over the highest in free energy of the top and the two sides, with no tunnelling, diffusion or count of equivalent paths. Where two fragments meet, a constant is per site, and is to be multiplied by both coverages. The adsorbate's atoms vibrate harmonically on a rigid slab, with imaginary modes and those under 50 cm⁻¹ raised to that, which understates the entropy of what is loosely bound. They leave out the layer's own vibrations and the entropy of its arrangements.", "°C": [200, 300, 400], "forward": {"rev-vdW-DF2_zero_point_change_to_the_top_eV": -0.18, "rev-vdW-DF2_prefactor_over_the_top_at_300_°C_per_s": "7.4e+12", "log10_rate_constant_per_s": {"rev-vdW-DF2": [-3.6, -0.7, 1.4], "r²SCAN+rVV10": [-6.5, -3.1, -0.7], "optB88-vdW": [-3.6, -0.7, 1.4], "RPBE": [-1.6, 1.0, 2.8], "range": [4.9, 4.1, 3.5], "range_without_RPBE": [2.9, 2.4, 2.1]}}, "backward": {"rev-vdW-DF2_zero_point_change_to_the_top_eV": -0.02, "rev-vdW-DF2_prefactor_over_the_top_at_300_°C_per_s": "1.0e+13", "log10_rate_constant_per_s": {"rev-vdW-DF2": [1.7, 3.7, 5.1], "r²SCAN+rVV10": [0.8, 3.0, 4.5], "optB88-vdW": [1.8, 3.8, 5.2], "RPBE": [1.6, 3.6, 5.0], "range": [1.0, 0.8, 0.7], "range_without_RPBE": [1.0, 0.8, 0.7]}}, "from_the_gas": {"about": "Of an ideal gas that is trapped at every collision, and then either leaves or takes this step, on 15 sites a nm². It assumes a free way to where the path begins, which may be a ready hole in the layer, so the real chance may be orders of magnitude lower.", "collisions_per_site_and_s_at_10_Pa": [20000.0, 18000.0, 16000.0], "log10_chance_per_collision_if_the_way_in_is_free": {"rev-vdW-DF2": [-4.3, -4.1, -4.0], "r²SCAN+rVV10": [-6.4, -5.8, -5.4], "optB88-vdW": [-3.8, -3.7, -3.6], "RPBE": [-9.0, -8.0, -7.2], "range": [5.2, 4.3, 3.6], "range_without_RPBE": [2.6, 2.1, 1.8]}}}, "in_rev-vdW-DF2": {"apart": {"NH3*": "N to 1 Ru", "H*": "H to 3 Ru", "NH2*": "N to 2 Ru"}, "along_the_path": {"before": {"eV_against_the_top_on_the_structures_mesh": -1.29, "parting_N1–H3_Å": 1.02, "bonded": "N to 1 Ru"}, "top": {"eV_against_the_top_on_the_structures_mesh": 0.0, "parting_N1–H3_Å": 1.51, "bonded": "N to 2 Ru; H to 1 Ru"}, "after": {"eV_against_the_top_on_the_structures_mesh": -0.53, "parting_N1–H3_Å": 2.41, "bonded": "N to 2 Ru; H to 1 Ru"}}, "at_the_top": {"bonds_to_the_slab_Å": {"N1–Ru(s)": [2.11, 2.18], "H3–Ru(s)": [1.66]}, "own_bonds_Å": {"N1–H2": 1.03, "N1–H4": 1.03}, "bader_charge_e": -0.01, "bader_charges_e": {"N1": -0.97, "H2": 0.43, "H3": 0.12, "H4": 0.41}, "work_function_eV": {"the_layer_alone": 6.38, "with_it": 6.07}, "wavenumbers_cm-1": "1077i 147 286 477 503 674 908 1024 1488 1778 3264 3399", "to_the_nearest_spectators_Å": ["H2–O(l) 2.15", "H3–O(l) 2.49", "H3–O(l) 2.55"], "structure_Å": "N1 0.00 0.00 1.37; H2 -0.97 -0.33 1.49; H3 -0.50 1.40 1.15; H4 0.48 0.05 2.28; Ru(s) 0.56 1.49 -0.12; Ru(s) 0.89 -1.09 -0.21; O(l) -2.36 -1.40 0.25; O(l) -2.20 2.62 -0.20; O(l) 1.48 2.98 0.85"}}, "doubts": ["The barrier to getting through the layer from the gas has no estimate here, and may be what limits this step."], "run_times": ["a search for a fragment's layers with the learned potential PET-MAD (112 atoms): 3,385 s on 16 vCPUs (AMD EPYC).", "anneals by molecular dynamics, and relaxations with a learned potential, and not DFT (92 atoms): 122 s on one shared H100.", "relaxations with a learned potential, and not DFT (92 atoms): 2 s on one shared H100.", "rev-vdW-DF2 relaxation of a slab in our DFT code, 5 runs (92 atoms): 61 to 254 s each on 16 vCPUs (AMD EPYC, Intel Xeon).", "rev-vdW-DF2 single point on a slab in our DFT code, with a search for lower electronic states, 3 runs (92 to 96 atoms): 49 to 825 s each on 16 vCPUs (AMD EPYC, Intel Xeon).", "a search for a fragment's poses with the learned potential PET-MAD (84 atoms): 68 s on 16 vCPUs (AMD EPYC).", "a search for a step's saddles with the learned potential PET-MAD, 2 runs (84 to 96 atoms): 1,104 to 2,171 s each on 16 vCPUs (AMD EPYC, Intel Xeon).", "a search for a fragment's poses among spectators with the learned potential PET-MAD (96 atoms): 453 s on 16 vCPUs (Intel Xeon).", "rev-vdW-DF2 search for a saddle and its ends in our DFT code, with the learned potential PET-MAD choosing the steps (96 atoms): 1,740 s on 16 vCPUs (Intel Xeon).", "r²SCAN+rVV10 single point on a slab in our DFT code, with a search for lower electronic states, 2 runs (92 to 96 atoms): 301 to 774 s each on 16 vCPUs (AMD EPYC, Intel Xeon).", "optB88-vdW single point on a slab in our DFT code, with a search for lower electronic states, 2 runs (92 to 96 atoms): 114 to 148 s each on 16 vCPUs (AMD EPYC, Intel Xeon).", "RPBE single point on a slab in our DFT code, with a search for lower electronic states, 2 runs (92 to 96 atoms): 56 to 83 s each on 16 vCPUs (AMD EPYC).", "rev-vdW-DF2 force constants of an adsorbate by finite differences in our DFT code (96 atoms): 416 s on 16 vCPUs (AMD EPYC)."]}